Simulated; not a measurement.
{"formula": "BiMgO3", "space_group": "R3", "property": "second-order optical susceptibility", "method": {"name": "r²SCAN perturbation theory to third order, for the electrons at low frequency with the ions held", "program": "The DFT code, with our own scripts for the figures over directions", "known_error": "In our tests on CdTe, ZnGeP₂, GaAs and ZnO, whose gaps in r²SCAN are under 1.5 eV, the largest entries were 1.2, 1.2, 1.35 and 3.2 times those measured with infrared light (ZnO's by Zu et al., arXiv:2304.14532), and a smaller entry was far rougher."}, "notes": ["The response has local fields but no excitons, and keeps r²SCAN's own gap, which is about 1.3 eV on its k-mesh, though a mesh can miss the band edges.", "d is half of χ⁽²⁾, in Voigt's notation with x along a and z along c. Symmetry, and Kleinman's at low frequency, gives the entries that aren't listed, and all change sign in the inverted crystal.", "A powder's d is Kurtz and Perry's root mean square over orientations, which ignores phase matching. The largest d is a size, without its sign.", "Where a cation has a lone pair, as Pb, Bi and Sn can, r²SCAN can greatly overstate the polar distortion, as it did in PbTiO₃ and Sn₂P₂S₆.", "The tests that give the known error had no compound of Bi.", "The values leave out spin–orbit coupling.", "The remaining notes are on the crystal's structure and ground state.", "The gap in r²SCAN is typically 20 to 30% too narrow, by our tests."], "structure": {"cell": {"a": 5.542, "c": 14.216}, "sites": [["Bi", "3a", 0, 0, 0], ["Bi", "3a", 0, 0, 0.2738], ["Mg", "3a", 0, 0, 0.4829], ["Mg", "3a", 0, 0, 0.7745], ["O", "9b", 0.017, 0.313, 0.8731], ["O", "9b", 0.0289, 0.6151, 0.0435]], "relaxed_in": "r²SCAN", "starting_structure": "a calculated one from the Alexandria database"}, "values": {"powder_d_pm_per_V": 9.98, "largest_d_with_pump_and_harmonic_polarised_alike_pm_per_V": 14.5, "light_polarised_for_that_d": "at θ = 70° from z and φ = 58° from x", "d_pm_per_V": {"d11": 10.3, "d33": 10.2, "d31": -7.03, "d22": 1.23}, "refractive_indices_for_light_polarised": {"across c": 2.296, "along c": 2.168}, "miller_ratio_pm_per_V": 0.147}, "ground_state": {"method": "r²SCAN", "program": "dft", "energy_above_hull_meV_per_atom": 76, "magnetic_order": "none"}, "notes_on_the_results": {"notes": ["Miller's ratio is the powder's d over the cube of the mean linear susceptibility. The run bounds its own numerical error at 0.02 pm/V in an entry of d."]}, "run_times": {"this_property": ["r²SCAN DFPT Raman tensors and χ⁽²⁾ with their ground state (10 atoms, 4×4×4 k-mesh, further k-points of its own for the field's response): 44 s on 16 vCPUs (AMD EPYC)."]}}